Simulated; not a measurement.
{"formula": "YMg", "space_group": "Cmmm", "property": "plasma frequency and Fermi velocity", "method": {"name": "r²SCAN", "program": "The DFT code and BoltzTraP2 26.3.1", "known_error": "In our tests on 28 metals, its plasma frequencies missed the measured ones by 13% in the median and were mostly too high, most of all in the magnets Fe and FeSn, at 1.7 and 2.6 times the measured."}, "notes": ["BoltzTraP2 interpolated the bands from 1151 irreducible k-points. The sums over the Fermi surface are at 300 K, without spin–orbit coupling. The plasma frequency is Drude's, unscreened. All electrons are taken to have one mean free path λ, which isn't calculated. Correlations that make electrons heavier are left out.", "These are the figures of the magnetic order that is given, and can change much with that order.", "The remaining notes are on the crystal's structure and ground state.", "r²SCAN can give a metal moments that are too large, or that the real one lacks, and can choose the wrong order."], "structure": {"cell": {"a": 5.209, "b": 20.677, "c": 5.178}, "sites": [["Y", "2a", 0, 0, 0], ["Y", "4i", 0, 0.1927, 0], ["Y", "4j", 0, 0.3119, 0.5], ["Mg", "2c", 0.5, 0, 0.5], ["Mg", "4i", 0, 0.4103, 0], ["Mg", "4j", 0, 0.0895, 0.5]], "relaxed_in": "r²SCAN", "starting_structure": "a calculated one from the Open Quantum Materials Database"}, "values": {"plasma_frequency_eV": 1.64, "rms_fermi_velocity_1e5_m_per_s": 2.22, "resistivity_times_mean_free_path_1e-16_ohm_m2": 45.0, "lowest_plasma_frequency_eV": 1.46, "highest_plasma_frequency_eV": 1.83, "resistivity_times_mean_free_path_along_best_axis_1e-16_ohm_m2": 35.4, "resistivity_times_mean_free_path_along_worst_axis_1e-16_ohm_m2": 60.3}, "ground_state": {"method": "r²SCAN", "program": "dft", "energy_above_hull_meV_per_atom": 42, "magnetic_order": "antiferromagnetic"}, "notes_on_the_results": {"notes": ["The plasma frequency is 1.83 eV along a, 1.62 along c and 1.46 along b, with a root mean square of 1.64. On their own k-mesh, these sums have 0.58 states per eV and atom at the Fermi level.", "The resistivity times λ is 35.4 × 10⁻¹⁶ Ω m² along a, 45.8 along c and 60.3 along b, with a harmonic mean of 45.0.", "The remaining notes are on the crystal's structure and ground state.", "The crystal lies 42 meV per atom above another structure of this formula, a measured one (COD 1539461) in space group Pm-3m."]}, "run_times": {"this_property": ["r²SCAN single point with band energies, 10 runs (20 atoms, 160 k-points, spin-polarised): from 32 s (bands at 30 k-points) to 4.0 min (bands at 454 k-points) on 16 vCPUs, summing to 19 min.", "BoltzTraP2, band interpolation and Boltzmann transport, 5 runs (20 atoms): from 3 s (20 bands, 30 irreducible k-points) to 13 s (24 bands, 1,151 irreducible k-points) on 4 vCPUs (Intel Xeon), summing to 28 s.", "Together these used 5.1 vCPU-hours."]}}